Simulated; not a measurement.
{"formula": "Mn2VAl", "space_group": "Fm-3m", "property": "relaxed structure and ground state", "method": {"name": "BLYP", "program": "dft", "in_general": "The crystal is relaxed with density functional theory in a plane-wave PAW code, using BLYP, a GGA functional, with spin. DFT starts from a learned potential's guess (PET-MAD or PET-OMat) where that lies near the starting structure, and from the starting structure too where the guess goes far. A few collinear magnetic orders are tried wherever a moment survives, and the relaxation keeps the starting symmetry unless such an order lowers it. All this is at 0 K, for perfectly ordered crystals, without zero-point energy, spin–orbit coupling, a Hubbard U or long-range dispersion forces."}, "structure": {"cell": {"a": 5.87}, "sites": [["Mn", "8c", 0.25, 0.25, 0.25], ["V", "4a", 0, 0, 0], ["Al", "4b", 0.5, 0.5, 0.5]], "relaxed_in": "BLYP", "starting_structure": "a calculated one from the Materials Project", "before_relaxation": {"space_group": "Fm-3m", "cell": {"a": 6.061}, "sites": [["Mn", "8c", 0.25, 0.25, 0.25], ["V", "4a", 0, 0, 0], ["Al", "4b", 0.5, 0.5, 0.5]]}}, "values": {"volume_Å3_per_atom": 12.64, "density_g_per_cm3": 6.17, "formation_energy_eV_per_atom": -0.301, "band_gap_eV": 0.0, "magnetic_order": "ferrimagnetic", "net_spin_moment_μB_per_formula_unit": 1.99, "largest_atomic_spin_moment_μB": 1.39}, "notes_on_the_results": {"notes": ["Relaxed Mn₂VAl: space group Fm-3m, 4 atoms in the primitive cell, 12.64 Å³ per atom, 6.17 g/cm³", "Neighbours: Mn has 4 V at 2.54 Å, 4 Al at 2.54 Å and 6 Mn at 2.93 Å. V has 8 Mn at 2.54 Å and 6 Al at 2.93 Å. Al has 8 Mn at 2.54 Å and 6 V at 2.93 Å.", "Formation energy: −0.301 eV per atom, from α-Mn (space group I-43m, taken as ferrimagnetic, unlike the real metal), bcc V (space group Im-3m) and fcc Al (space group Fm-3m).", "Magnetism: ferrimagnetic, with a net moment of 1.99 μB per formula unit (μ₀M = 0.460 T). Spins are opposed in all of the Mn–V pairs at 2.54 Å and in none of the Mn–Mn pairs at 2.93 Å. The moments within atomic spheres, whose radii are about 0.4 of each atom's shortest bond and so grow with it, are Mn 1.39, V −0.76 μB.", "This is the lowest state found from 14 collinear starts. On the structure relaxed from parallel spins, rougher runs with fewer k-points give the states these energies in meV per Mn or V atom, by the share of pairs that are opposed: this order (all of Mn–V at 2.54 Å and none of Mn–Mn at 2.93 Å), 0; 3/4 of Mn–V at 2.54 Å and half of Mn–Mn at 2.93 Å (0.3 μB on V), +53; 2/3 of Mn–Mn at 2.93 Å (1.0 μB on Mn and no moment on V), +64. Some spins of a parallel start turned over by themselves, so there is no relaxed parallel state to compare with. The list leaves out further states, from +80 up.", "Band gap (BLYP): none, so it is a metal. The density of states at the Fermi level, averaged over about 0.1 eV, is 0.78 per eV per atom. Its spin polarisation is 97%, in favour of the minority spin. It is on the verge of being a half-metal, and isn't counted as one: the majority spin has a gap of 0.39 eV, with the Fermi level within 0.05 eV of its lower edge."]}, "run_times": {"this_calculation": ["BLYP single point, 7 runs (spin-polarised): from 5 s (4 atoms, 6×6×6 k-mesh) to 33 s (8 atoms, 864 k-points) on 4 vCPUs, summing to 85 s.", "BLYP single point (8 atoms, 432 k-points, spin-polarised, light settings): 46 s on 16 vCPUs (Intel Xeon).", "BLYP relaxation, 3 runs (spin-polarised): from 8 s (4 atoms, 9×9×9 k-mesh, 5 steps) to 14 s (8 atoms, 392 k-points, 5 steps) on 4 vCPUs, summing to 34 s.", "BLYP single point, 11 runs (light settings): from 3 s (4 atoms, 864 k-points, spin-polarised) to 9 s (8 atoms, 256 k-points, spin-polarised) on 4 vCPUs, summing to 65 s.", "BLYP single point with band energies, 2 runs (4 atoms, 16×16×16 k-mesh, spin-polarised): 8 s (bands at 145 k-points) and 9 s (bands at 5 k-points) on 4 vCPUs (Intel Xeon).", "Together these used 26 vCPU-minutes."]}}